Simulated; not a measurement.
{"formula": "Na2TlYCl6", "space_group": "R-3", "property": "Bader charges", "method": {"name": "r²SCAN+rVV10, with Bader's analysis of the density", "program": "our DFT code", "known_error": "In our tests on over 100 crystals, our DFT code's and VASP's mean charges of an element differed by 0.01 e in the median, and by about 0.3 e at most, in perchlorates, where our DFT code's match a calculation with all the electrons."}, "notes": ["A Bader charge is not an oxidation state: in a salt it's usually smaller, and in an alloy it also counts how the atoms share the space.", "Our own script averages the atoms' charges, and gives any maximum of the density on a bond between two like atoms of a non-metal or metalloid to those atoms.", "The values leave out spin–orbit coupling.", "The remaining notes are on the crystal's structure and ground state.", "The gap of a halide in r²SCAN+rVV10 is typically 25 to 35% too narrow, by our tests.", "With spin–orbit coupling a gap in r²SCAN+rVV10 is usually too narrow, so it needn't be nearer the real one than the gap without."], "values": {"mean_charges_e": {"Na": 0.89, "Tl": 0.77, "Y": 2.18, "Cl": -0.79}, "mean_basin_volumes_Å3": {"Na": 9.5, "Tl": 32.2, "Y": 13.9, "Cl": 35.8}}, "structure": {"cell": {"a": 7.261, "c": 19.164}, "sites": [["Na", "6c", 0, 0, 0.3093], ["Tl", "3a", 0, 0, 0], ["Y", "3b", 0, 0, 0.5], ["Cl", "18f", 0.0236, 0.2995, 0.4164]], "relaxed_in": "r²SCAN+rVV10", "starting_structure": "a calculated one, made by putting other elements into a structure from the Materials Project or the Crystallography Open Database and relaxing it with the learned potential PET-OMat"}, "ground_state": {"method": "r²SCAN+rVV10", "program": "our DFT code", "energy_above_hull_meV_per_atom": 54, "magnetic_order": "none"}, "notes_on_the_results": {"notes": ["The basins leave out 4% of the cell, where the density is under 0.001 electrons per bohr³."]}, "run_times": {"this_property": ["Our DFT code, r²SCAN+rVV10 single point with Bader charges (10 atoms, 5×5×5 k-mesh): 28 s on 4 vCPUs (Intel Xeon)."]}}